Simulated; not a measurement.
{"formula": "Sc2Te3", "space_group": "Immm", "property": "effective masses", "method": {"name": "r²SCAN+rVV10 without spin–orbit coupling or phonons, as the bare bands' conductivity masses, averaged over each edge's carriers at 300 K", "program": "The DFT code and BoltzTraP2 26.3.1", "known_error": "In our tests against HSE06 with spin–orbit coupling, r²SCAN's mean masses were 8% off for the electrons of 12 semiconductors and 13% off for the holes of nine, which were mostly too light."}, "notes": ["A carrier's mass is the harmonic mean over directions.", "The distance to the next band is the least at one k-point, among the states within 0.1 eV of the edge.", "Spin–orbit coupling on its heavy atoms can change the masses markedly.", "Coordinates of k are in the reciprocal axes of the conventional cell.", "The remaining notes are on the crystal's structure and ground state.", "With spin–orbit coupling a gap in r²SCAN+rVV10 is usually too narrow, so it needn't be nearer the real one than the gap without."], "caution": "The crystal's structure or ground state is in some doubt; see the notes after the results.", "structure": {"cell": {"a": 4.085, "b": 5.829, "c": 12.594}, "sites": [["Sc", "4i", 0, 0, 0.1639], ["Te", "2b", 0, 0.5, 0.5], ["Te", "4j", 0.5, 0, 0.3276]], "relaxed_in": "r²SCAN+rVV10", "starting_structure": "a calculated one from the Alexandria database"}, "values": {"electron_mass_mₑ": 0.4, "electron_masses_by_direction_mₑ": {"along a": 0.23, "along c": 0.45, "along b": 1.0}, "electron_density_of_states_mass_mₑ": 0.56, "effective_density_of_conduction_states_at_300_K_per_cm3": 1e+19, "conduction_bottom_at": "zone-boundary point k = (0, 0, 1)", "distance_to_the_next_conduction_band_eV": 0.65, "hole_mass_mₑ": 0.22, "hole_masses_by_direction_mₑ": {"along a": 0.12, "along b": 0.32, "along c": 0.43}, "hole_density_of_states_mass_mₑ": 0.24, "effective_density_of_valence_states_at_300_K_per_cm3": 3e+18, "valence_top_at": "Γ", "distance_to_the_next_valence_band_eV": 0.06}, "ground_state": {"method": "r²SCAN+rVV10", "program": "dft", "energy_above_hull_meV_per_atom": 36, "magnetic_order": "none"}, "notes_on_the_results": {"notes": ["The remaining notes are on the crystal's structure and ground state.", "The crystal lies 36 meV per atom above another structure of this formula, a measured one (COD 9008008) in space group Fddd.", "In r²SCAN+rVV10, a gap as narrow as this crystal's is often half the real one, or less."]}, "run_times": {"this_property": ["r²SCAN+rVV10 single point with band energies, 2 runs (5 atoms, 144 k-points): 9 s (bands at 66 k-points) and 11 s (bands at 134 k-points) on 4 vCPUs (AMD EPYC).", "r²SCAN+rVV10 single point with band energies, 4 runs (5 atoms, 144 k-points): from 6 s (bands at 212 k-points) to 12 s (bands at 320 k-points) on 16 vCPUs (AMD EPYC), summing to 31 s.", "BoltzTraP2, band interpolation and Boltzmann transport (5 atoms, 5 bands, 623 irreducible k-points): 32 s on 4 vCPUs (Intel Xeon).", "Together these used 12 vCPU-minutes."]}}